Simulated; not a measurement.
{"formula": "CoBr2", "space_group": "P-3m1", "property": "relaxed structure and ground state", "method": {"name": "r²SCAN", "program": "VASP 6.6.1", "in_general": "The crystal is relaxed with density functional theory in VASP, a plane-wave PAW code, using r²SCAN, a meta-GGA functional, with spin. DFT starts from a learned potential's guess (PET-MAD or PET-OMat) where that lies near the starting structure, and from the starting structure too where the guess goes far. A few collinear magnetic orders are tried wherever a moment survives, and the relaxation keeps the starting symmetry unless such an order lowers it. All this is at 0 K, for perfectly ordered crystals, without zero-point energy, spin–orbit coupling, a Hubbard U or long-range dispersion forces. VASP gives the energies, forces and stresses, and our own optimiser moves the atoms and the cell, with the stress corrected for the finite cutoff."}, "structure": {"cell": {"a": 3.745, "c": 6.389}, "sites": [["Co", "1a", 0, 0, 0], ["Br", "2d", "1/3", "2/3", 0.223]], "relaxed_in": "r²SCAN", "starting_structure": "a calculated one from the Materials Project", "before_relaxation": {"space_group": "P-3m1", "cell": {"a": 3.743, "c": 6.413}, "sites": [["Co", "1a", 0, 0, 0], ["Br", "2d", "1/3", "2/3", 0.222]]}}, "values": {"volume_Å3_per_atom": 25.87, "density_g_per_cm3": 4.68, "formation_energy_eV_per_atom": -0.653, "cohesive_energy_eV_per_atom": 3.1, "band_gap_eV": 1.56, "least_direct_gap_eV": 1.62, "magnetic_order": "antiferromagnetic", "net_spin_moment_μB_per_formula_unit": 0.0, "largest_atomic_spin_moment_μB": 2.59}, "measured": ["Measured at an unlisted temperature: a = 3.728 Å and c = 6.169 Å (Wilkinson et al., Physical Review, 1959; COD 9016149). The relaxed volume is 4.5% larger. Only the cell is compared, since that entry's coordinates are uncertain."], "notes_on_the_results": {"notes": ["Relaxed CoBr₂: space group P-3m1, 3 atoms in the primitive cell, 25.87 Å³ per atom, 4.68 g/cm³", "Neighbours: Co has 6 Br at 2.59 Å [CoBr₆ octahedron]. Br has 3 Co at 2.59 Å. The shortest Co–Co distance is 3.74 Å.", "The strongest bonds, judged by their lengths, form layers, and the shortest contact between those is Br–Br at 4.15 Å.", "Formation energy: −0.653 eV per atom, from ferromagnetic fcc Co (space group Fm-3m, lower in r²SCAN than its usual form) and solid Br₂ (space group Cmce).", "Cohesive energy: 3.10 eV per atom, from free atoms. The elements' own are Co 4.70, Br 1.32. These all leave out spin–orbit coupling, which usually lowers a free atom's energy more than a bound one's, and so would probably lower the crystal's cohesive energy by up to about 0.13 eV per atom.", "Magnetism: antiferromagnetic, with no net moment. Spins are parallel out to 3.74 Å, and opposed in all of the Co–Co pairs at 6.39 Å and in none at 6.49 Å. The spins form alternating (001) layers, 6.4 Å apart. The moments within atomic spheres, whose radii are about 0.4 of each atom's shortest bond and so grow with it, are Co ±2.59, Br ±0.14 μB.", "This is the lowest state found from seven collinear starts. On the structure relaxed from parallel spins, rougher runs with fewer k-points give the states these energies in meV per Co, by the share of Co–Co pairs that are opposed: this order (none at 3.75 Å, all at 6.39 Å and none at 6.49 Å), −1.9; parallel, 0; 2/3 at 3.75 Å, all at 6.39 Å and 1/3 at 6.49 Å, +2.8; 2/3 at 3.75 Å, none at 6.39 Å and 1/3 at 6.49 Å, +2.9. With each relaxed and with the full k-points, this state lies 2.1 meV per Co below parallel spins. The list leaves out further states, from +6.5 up.", "Band gap (r²SCAN): 1.56 eV, indirect. The least direct gap is 1.62 eV. That is in the zone of the magnetic cell, which is twice as large as the crystal's primitive cell and folds its bands."]}, "run_times": {"this_calculation": ["VASP, r²SCAN single point, 11 runs (light settings): from 30 s (3 atoms, 75 k-points) to 67 min (12 atoms, 48 k-points, spin-polarised) on 4 vCPUs (AMD EPYC), summing to 96 min.", "The learned potential PET-OMat, finite-difference Hessian to precondition DFT's relaxation, 3 runs: from 8 s to 10 s (both of those: 3 atoms) on 4 vCPUs, summing to 26 s.", "VASP, r²SCAN relaxation (3 atoms, 75 k-points, spin-polarised, 9 steps): 11 min on 4 vCPUs (AMD EPYC).", "VASP, r²SCAN relaxation, 2 runs (spin-polarised): 1.8 min (3 atoms, 288 k-points, 3 steps) and 6.2 min (6 atoms, 144 k-points, 4 steps) on 16 vCPUs (AMD EPYC).", "VASP, r²SCAN single point with band energies (6 atoms, 144 k-points, bands at 88 k-points, spin-polarised): 3.6 min on 16 vCPUs (Intel Xeon).", "Together these used 10 vCPU-hours."]}}